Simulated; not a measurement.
{"material": "amorphous Sb₂₈Ga₁₀Te₆₂", "family": "selector and phase-change alloys", "design": {"base": "Te", "second": "Sb", "second_percent": 28, "third": "Ga", "third_percent": 10, "fourth": null, "fourth_percent": 0}, "nominal_atomic_percent": {"Ga": 10.0, "Sb": 28.0, "Te": 62.0}, "method": "One cell of this glass, which learned potentials quenched from the melt and DFT then relaxed. One cell's values scatter about the glass's. The melts were cooled under a load, which was chosen to bring six trial glasses near their measured densities. So fast a quench leaves more disorder than a real glass has, and the composition may really crystallise or unmix. The cells were relaxed in r²SCAN+rVV10 at one k-point, without spin, first by VASP and then more tightly by our DFT code, which moved this cell's atoms by up to 0.89 Å. The density, the neighbours, the spectrum and HSE06's levels are our DFT code's, of the cells as it left them. The moduli, the formation energy and any dielectric constant are VASP's, of the cells as VASP had left them. A cell counts as relaxed if no force is over 0.15 eV/Å. A learned potential proposes how the ions follow a strain or a field, and directions in which it slides are pinned. That can leave one cell's modulus a fifth too high. The moduli are Voigt's averages, an upper bound. Neighbours are counted within 0.4 Å of the sum of their covalent radii but not across four-membered rings, and their means are over the atoms. The mean bond length averages each kind of bond's median. The formation energy is from the elements' crystals and molecules, whose runs had their own cutoff and k-meshes, with no correction. The electrons' responses are plain r²SCAN's. The spectrum is our DFT code's, of independent electrons on a 2×2×2 mesh, with the empty bands raised by HSE06's shift. Tauc's line is fitted where α is 100,000 to 400,000 per cm. The index is at 1550 nm, from that spectrum alone. The index leaves out the defects' absorption, below the Tauc gap or under 0.25 eV in r²SCAN. From that cut up to the foot of the range of Tauc's fit, or to 0.2 eV above the cut if that is higher, ε₂ is capped by a curve of Tauc's form, (1 − cut/E)², which is scaled to meet the spectrum there, so that ε₂ falls to zero with no step. That shape is a choice. The cut, and the share of ε₂ that the cap keeps, are the whole glass's. A nearly gapless cell's index can be a fifth from the others'. In plain r²SCAN this cell's gap is 0.68 eV at Γ, but 0.36 eV on the spectrum's mesh, so a gap at Γ overstates its band gap.", "check_against_measurements": {"summary": "Against measurements on chalcogenide films and glasses, this method's mean error, and its root-mean-square error in a change, were: density 3% low and 4% (32 cases, and 1 with no value); Young's modulus 14% low and 20% (32 cases); index 7% high and 11% (18 cases); dielectric constant κ 4% high and 24% (8 cases, and 2 with no value); Tauc gap 22% low and 29% (27 cases). Over amorphous materials of all sorts, they were 1% high and 2% for 50 bond lengths, and 1% high and 13% for 53 coordination numbers. Between like materials the Tauc gap did no better than predicting no change. There were too few cases to judge dielectric constant κ. No formation energy or thermal conductivity was compared. The check didn't have the cap on the spectrum, or our DFT code's relaxation, spectra and levels, so the errors with those are untested.", "properties": {"density": {"bar": "met", "least_change_taken_as_resolved": "10%"}, "Young's modulus": {"bar": "missed, with an error in a change of 20%, against a bar of 13% and 44% for predicting no change", "least_change_taken_as_resolved": "22%"}, "refractive index": {"bar": "missed, with an error in a change of 11%, against a bar of 3.5% and 22% for predicting no change", "least_change_taken_as_resolved": "13%"}, "mean bond length": {"bar": "missed, with an error in a change of 2.7% among films, against a bar of 2% and 22% for predicting no change", "least_change_taken_as_resolved": "4%"}, "mean coordination number": {"bar": "missed, with an error in a change of 13% (15% among films), against a bar of 10% and 69% for predicting no change", "least_change_taken_as_resolved": "17%"}}, "failed": {"Tauc gap, between like materials": "an error in a change of 29%, against a bar of 9% and 24% for predicting no change"}}, "atoms_in_the_cell": {"Ga": 10, "Sb": 28, "Te": 62}, "density_g_per_cm3": 5.664, "youngs_modulus_gpa": null, "mean_coordination": 2.7, "mean_bond_length_angstrom": 2.803, "formation_energy_ev_per_atom": -0.085, "refractive_index": 4.218, "tauc_gap_ev": 0.859, "bulk_modulus_gpa": null, "shear_modulus_gpa": null, "electronic_dielectric_constant": null, "hse06_gap_between_levels_at_gamma_ev": 0.977, "failures": [], "structure_from_the_learned_potential": {"cubic_cell_side_angstrom": 15.007, "positions_angstrom": {"Ga": [[8.932, 9.068, 0.935], [3.788, 10.997, 5.055], [8.623, 12.475, 2.805], [13.441, 5.615, 0.374], [10.565, 3.088, 12.822], [10.092, 0.602, 1.087], [6.345, 0.924, 2.174], [4.108, 0.226, 5.147], [12.012, 9.598, 14.624], [10.533, 7.058, 12.71]], "Sb": [[6.756, 1.186, 13.238], [13.359, 6.093, 8.296], [13.016, 5.37, 4.31], [0.368, 10.164, 0.695], [5.716, 3.568, 5.998], [8.966, 14.623, 10.217], [11.731, 1.842, 9.343], [4.76, 10.01, 9.957], [5.907, 5.048, 0.479], [4.012, 9.205, 14.062], [5.787, 8.682, 3.056], [0.845, 13.319, 4.509], [12.01, 12.402, 8.662], [12.47, 13.224, 3.222], [2.805, 1.298, 0.239], [13.24, 2.118, 1.931], [8.579, 12.961, 6.678], [14.701, 10.166, 8.995], [3.545, 13.004, 12.769], [14.668, 2.471, 12.011], [2.588, 6.387, 4.979], [6.48, 7.602, 7.108], [3.628, 5.588, 8.871], [11.255, 8.135, 8.553], [1.743, 4.784, 2.614], [2.256, 5.669, 13.271], [2.647, 13.524, 8.4], [9.444, 4.583, 7.062]], "Te": [[1.401, 4.278, 10.794], [5.694, 14.655, 10.974], [5.312, 5.956, 4.342], [9.556, 5.119, 14.227], [9.968, 0.374, 7.247], [1.804, 0.539, 6.24], [14.489, 7.21, 6.0], [7.014, 10.895, 1.413], [14.44, 10.862, 3.361], [5.788, 10.886, 12.516], [14.48, 1.629, 8.759], [9.843, 6.21, 10.354], [0.127, 3.642, 14.689], [5.863, 0.659, 7.142], [3.667, 8.095, 7.56], [0.123, 14.066, 9.778], [5.553, 12.151, 8.347], [6.418, 4.858, 8.572], [2.797, 9.249, 3.392], [0.331, 7.534, 9.759], [1.478, 0.063, 13.096], [13.387, 14.015, 5.802], [12.427, 4.146, 11.255], [1.779, 11.326, 6.72], [10.091, 13.039, 0.717], [3.616, 6.608, 0.938], [7.191, 8.544, 9.731], [14.874, 6.872, 2.201], [5.126, 14.553, 0.24], [4.206, 3.23, 13.684], [2.471, 4.067, 6.766], [11.698, 14.553, 11.036], [2.0, 11.677, 10.833], [8.033, 13.652, 12.876], [8.11, 2.32, 0.865], [1.519, 8.655, 12.867], [13.091, 7.357, 13.411], [4.025, 13.148, 3.605], [9.607, 9.464, 13.36], [9.338, 11.545, 9.016], [7.631, 14.583, 3.968], [13.584, 11.625, 14.164], [11.415, 4.65, 1.666], [9.871, 7.248, 6.186], [8.634, 2.435, 11.128], [12.005, 3.585, 6.465], [11.823, 1.246, 14.214], [8.295, 3.552, 4.753], [2.762, 11.663, 0.35], [10.121, 11.489, 4.743], [7.976, 6.896, 1.984], [4.453, 2.241, 3.424], [12.569, 10.597, 10.8], [6.854, 5.771, 12.891], [12.827, 10.184, 6.82], [6.287, 10.23, 5.543], [14.797, 3.162, 4.282], [11.065, 1.011, 3.483], [11.278, 9.267, 2.097], [4.105, 1.39, 9.181], [14.794, 14.567, 1.937], [4.438, 6.998, 11.921]]}}, "structure_relaxed_by_dft": {"cubic_cell_side_angstrom": 15.217, "positions_angstrom": {"Ga": [[9.015, 9.295, 0.908], [4.071, 11.19, 5.211], [8.813, 12.759, 2.863], [13.643, 5.801, 0.371], [10.654, 3.083, 13.002], [10.318, 0.589, 1.032], [6.438, 0.834, 2.179], [4.287, 0.144, 5.165], [12.095, 9.812, 14.772], [10.712, 7.154, 13.095]], "Sb": [[6.799, 1.093, 13.506], [13.687, 6.37, 8.464], [12.939, 5.482, 4.508], [0.209, 10.262, 0.51], [5.789, 3.656, 6.042], [8.853, 14.895, 10.561], [11.618, 1.532, 9.019], [4.708, 10.059, 10.403], [5.722, 4.835, 0.392], [4.032, 9.286, 14.491], [6.559, 9.081, 3.57], [1.083, 13.283, 4.349], [12.002, 12.634, 8.825], [12.744, 13.372, 3.195], [2.816, 1.357, 0.209], [13.561, 2.11, 2.065], [8.604, 13.116, 6.755], [14.741, 10.531, 8.984], [3.357, 13.073, 12.927], [14.867, 2.657, 12.37], [2.721, 6.415, 5.119], [6.782, 7.686, 7.743], [3.615, 5.678, 9.055], [11.491, 8.401, 8.36], [1.646, 4.73, 2.902], [2.25, 5.769, 13.498], [2.462, 13.912, 8.313], [9.615, 5.149, 6.997]], "Te": [[1.324, 4.359, 10.96], [5.47, 14.89, 11.092], [5.502, 6.05, 4.571], [9.762, 5.15, 14.566], [10.975, 14.832, 6.903], [1.877, 0.48, 6.099], [14.678, 7.105, 5.954], [7.116, 11.12, 1.592], [14.682, 10.995, 3.195], [5.635, 11.229, 12.894], [14.415, 1.682, 8.659], [10.207, 6.179, 10.729], [0.117, 3.842, 14.903], [5.982, 0.539, 7.172], [4.003, 8.22, 7.788], [0.123, 14.535, 9.846], [5.575, 12.3, 8.849], [6.375, 4.936, 8.764], [3.727, 9.272, 3.418], [0.569, 7.983, 9.485], [1.484, 0.432, 13.06], [13.897, 13.791, 5.762], [12.22, 4.261, 11.237], [1.849, 11.48, 6.597], [10.268, 13.229, 0.766], [3.587, 6.518, 0.989], [7.348, 8.74, 10.301], [15.107, 6.88, 2.304], [5.061, 14.698, 0.286], [4.184, 3.19, 13.761], [2.467, 4.208, 6.944], [11.694, 14.724, 11.072], [1.936, 11.812, 10.884], [8.332, 13.918, 13.143], [8.2, 2.183, 0.776], [1.697, 8.722, 13.029], [13.263, 7.532, 13.634], [4.418, 13.238, 3.668], [9.689, 9.565, 13.526], [9.372, 11.745, 9.152], [7.91, 14.93, 3.984], [13.674, 11.789, 14.185], [11.481, 4.925, 1.553], [10.557, 7.331, 5.519], [8.568, 2.478, 11.451], [12.081, 3.801, 6.693], [11.994, 1.341, 14.362], [8.48, 3.393, 5.169], [2.544, 11.837, 0.352], [10.064, 11.566, 4.845], [7.655, 7.215, 1.781], [4.613, 2.206, 3.474], [12.512, 10.169, 10.683], [6.786, 5.748, 13.122], [12.9, 10.313, 6.784], [6.315, 10.78, 6.606], [14.885, 3.146, 4.473], [11.336, 1.02, 3.44], [11.354, 9.488, 2.035], [4.194, 1.321, 9.205], [14.891, 14.792, 1.811], [4.523, 7.187, 12.3]]}}, "structure_as_vasp_had_left_it": {"cubic_cell_side_angstrom": 15.221, "positions_angstrom": {"Ga": [[9.007, 9.332, 0.881], [4.041, 11.232, 5.162], [8.819, 12.78, 2.872], [13.651, 5.77, 0.32], [10.644, 3.113, 13.01], [10.298, 0.581, 1.015], [6.425, 0.828, 2.138], [4.24, 0.181, 5.155], [12.123, 9.817, 14.84], [10.708, 7.206, 13.081]], "Sb": [[6.812, 1.106, 13.436], [13.625, 6.236, 8.451], [13.167, 5.288, 4.431], [0.254, 10.271, 0.677], [5.814, 3.672, 5.997], [8.904, 14.847, 10.485], [11.77, 1.617, 9.185], [4.8, 9.995, 10.361], [5.7, 4.761, 0.361], [4.038, 9.364, 14.514], [6.508, 9.074, 3.512], [0.953, 13.397, 4.469], [12.068, 12.594, 8.839], [12.689, 13.369, 3.222], [2.771, 1.28, 0.214], [13.546, 2.07, 1.975], [8.742, 13.189, 6.726], [14.857, 10.423, 8.981], [3.421, 13.081, 12.86], [14.885, 2.606, 12.256], [2.72, 6.466, 5.087], [6.698, 7.746, 7.542], [3.681, 5.67, 9.035], [11.494, 8.341, 8.532], [1.802, 4.759, 2.786], [2.231, 5.75, 13.499], [2.528, 13.842, 8.358], [9.643, 4.712, 7.22]], "Te": [[1.372, 4.361, 10.939], [5.51, 14.886, 11.056], [5.494, 6.113, 4.57], [9.728, 5.196, 14.556], [10.391, 0.281, 7.01], [1.862, 0.506, 6.184], [14.621, 7.098, 5.969], [7.117, 11.158, 1.588], [14.69, 10.982, 3.33], [5.684, 11.209, 12.906], [14.605, 1.608, 8.889], [10.162, 6.16, 10.735], [0.102, 3.817, 14.847], [5.981, 0.578, 7.131], [3.882, 8.263, 7.819], [0.151, 14.325, 9.901], [5.623, 12.264, 8.788], [6.448, 4.958, 8.673], [3.669, 9.307, 3.374], [0.413, 7.823, 9.7], [1.451, 0.36, 13.038], [13.729, 13.997, 5.794], [12.275, 4.333, 11.328], [1.861, 11.492, 6.628], [10.243, 13.23, 0.744], [3.613, 6.53, 0.986], [7.428, 8.673, 10.156], [15.105, 6.812, 2.303], [5.08, 14.697, 0.22], [4.118, 3.145, 13.763], [2.51, 4.223, 6.903], [11.723, 14.679, 11.077], [2.043, 11.715, 10.819], [8.288, 13.905, 13.092], [8.196, 2.193, 0.751], [1.708, 8.723, 13.051], [13.263, 7.569, 13.634], [4.291, 13.295, 3.626], [9.735, 9.644, 13.515], [9.398, 11.768, 9.112], [7.878, 14.948, 3.975], [13.726, 11.808, 14.379], [11.472, 4.952, 1.515], [10.129, 7.293, 6.181], [8.631, 2.456, 11.378], [12.201, 3.657, 6.658], [11.984, 1.346, 14.352], [8.475, 3.604, 4.954], [2.576, 11.883, 0.331], [10.193, 11.617, 4.813], [7.587, 7.252, 1.667], [4.59, 2.222, 3.419], [12.751, 10.682, 10.849], [6.733, 5.621, 13.052], [12.892, 10.237, 6.865], [6.331, 10.787, 6.504], [14.969, 3.069, 4.401], [11.325, 1.001, 3.415], [11.322, 9.423, 2.065], [4.212, 1.354, 9.197], [14.917, 14.781, 1.825], [4.512, 7.198, 12.312]]}}, "notes_on_the_results": {"why_null": "Values of youngs_modulus_gpa, bulk_modulus_gpa, shear_modulus_gpa and electronic_dielectric_constant that aren't known to be sound are left out."}, "run_times": ["melt and quench on a learned NEP in LAMMPS, and an anneal on PET-MAD-S 1.6, 6 runs (100 atoms): 923 to 1,174 s each on 4 vCPUs (AMD EPYC).", "r²SCAN+rVV10 relaxation in our DFT code, 6 runs (100 atoms): 185 to 520 s each on 8 vCPUs (Intel Xeon).", "r²SCAN optical spectrum and HSE06 levels in our DFT code, 6 runs (100 atoms): 130 to 222 s each on 16 vCPUs (AMD EPYC, Intel Xeon)."]}